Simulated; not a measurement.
{"formula": "Na5FeO4", "space_group": "Pbca", "property": "effective masses", "method": {"name": "r²SCAN+U without spin–orbit coupling or phonons, as the bare bands' conductivity masses, averaged over each edge's carriers at 300 K", "program": "The DFT code and BoltzTraP2 26.3.1"}, "notes": ["A carrier's mass is the harmonic mean over directions.", "The distance to the next band is the least at one k-point, among the states within 0.1 eV of the edge.", "The moments are held in their order, which a real crystal may have lost at 300 K. Another order, even of nearly the same energy, can halve or double a heavy mass.", "Values are capped at 50 mₑ. A heavier mass is only rough, and the interpolation's noise can make it far too light.", "These masses can depend strongly on the U, and with the same U two codes differed by a quarter in one of our tests. Real carriers in such a crystal may hop as small polarons, which are left out.", "The remaining notes are on the crystal's structure and ground state.", "In our tests on oxides, the gap in r²SCAN with a U missed measured ones by 0.5 eV on average, and was about as often too wide as too narrow.", "r²SCAN+U can choose the wrong magnetic order, or give one to a crystal that really has none."], "caution": "Some of these results are doubtful; see the notes after them.", "structure": {"cell": {"a": 5.934, "b": 17.949, "c": 10.314}, "sites": [["Na", "8c", 0.0696, 0.1395, 0.2009], ["Na", "8c", 0.079, 0.0653, 0.939], ["Na", "8c", 0.0915, 0.5015, 0.163], ["Na", "8c", 0.1089, 0.6709, 0.8282], ["Na", "8c", 0.1094, 0.7485, 0.5823], ["Fe", "8c", 0.1703, 0.1236, 0.46], ["O", "8c", 0.1455, 0.6211, 0.0505], ["O", "8c", 0.1981, 0.5446, 0.3675], ["O", "8c", 0.2408, 0.6251, 0.6373], ["O", "8c", 0.2377, 0.7124, 0.3733]], "relaxed_in": "r²SCAN+U (U = 2.5 eV on Fe)", "starting_structure": "a measured one from the Crystallography Open Database"}, "values": {"electron_mass_mₑ": 0.5, "electron_masses_by_direction_mₑ": {"along b": 0.5, "along a": 0.51, "along c": 0.51}, "electron_density_of_states_mass_mₑ": 0.5, "effective_density_of_conduction_states_at_300_K_per_cm3": 8.8e+18, "conduction_bottom_at": "Γ", "distance_to_the_next_conduction_band_of_its_spin_eV": 0.34, "hole_mass_mₑ": 23, "hole_masses_by_direction_mₑ": {"along a": 13, "along b": 26, "along c": "over 50"}, "hole_density_of_states_mass_mₑ": 17, "effective_density_of_valence_states_at_300_K_per_cm3": 1.7e+21, "valence_top_at": "Γ", "distance_to_the_next_valence_band_of_its_spin_eV": 0.0}, "ground_state": {"method": "r²SCAN+U", "program": "dft", "energy_above_hull_meV_per_atom": 2, "magnetic_order": "antiferromagnetic", "kind_of_order_is_decided_in_this_method": false}, "notes_on_the_results": {"notes": ["Holes, whose edge lies at Γ: 13.0 mₑ along a, 25.8 along b and 67 along c, with a harmonic mean of 23.0. Their density-of-states mass, with all bands and valleys, is 16.9 mₑ. At the edge's own wavevector, the next band of its spin lies 0.04 eV lower. Among the states within 0.1 eV of the edge, that vertical distance falls to zero.", "The remaining notes are on the crystal's structure and ground state.", "The magnetic order is undecided, since the lowest states are too close to rank with confidence."], "on_the_method": {"known_error": "We have no test on magnets or on bands as narrow as its holes', whose masses depend strongly on the functional and the U, and whose real carriers often hop as small polarons."}}, "run_times": {"this_property": ["r²SCAN+U single point with band energies, 9 runs (80 atoms, 40 k-points, spin-polarised): from 69 s (bands at 1 k-point) to 15 min (bands at 160 k-points) on 16 vCPUs, summing to 74 min.", "BoltzTraP2, band interpolation and Boltzmann transport (80 atoms, 28 bands, 265 irreducible k-points): 8 s on 4 vCPUs (Intel Xeon).", "Together these used 20 vCPU-hours."]}}